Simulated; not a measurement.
{"formula": "WMoSe4", "space_group": "P-6m2", "property": "shifts of the vibrations at Γ with pressure", "method": {"name": "harmonic modes at Γ, from force constants by displacements in r²SCAN+rVV10, in cells with 2% less and more volume, with the shape and atoms relaxed", "program": "The DFT code, with our own scripts for the modes and their slopes", "known_error": "In our tests on 14 insulators without moments, half of 62 measured slopes, all under 10 cm⁻¹ per GPa, were met within 0.4, and nine in ten within 1.1."}, "notes": ["A Grüneisen parameter is −d ln ν/d ln V, and a slope is that times the frequency over the bulk modulus, both at zero pressure and 0 K.", "Under 50 cm⁻¹ neither a Grüneisen parameter nor a slope counts as a value, since a small error in the forces can change them much.", "In our tests, two codes' Grüneisen parameters differed by up to 0.15 for lines above 170 cm⁻¹, and mostly by up to 0.4 for those from 90 to 150, and none under 90 was compared. For a line near 90 cm⁻¹ that pressure softens fast, they were −5.9 and −4.4.", "Polar modes are taken at their transverse frequencies.", "The values leave out spin–orbit coupling."], "caution": "The crystal's structure or ground state is in some doubt; see the notes after the results.", "structure": {"cell": {"a": 3.302, "c": 13.122}, "sites": [["W", "1a", 0, 0, 0], ["Mo", "1d", "1/3", "2/3", 0.5], ["Se", "2g", 0, 0, 0.3736], ["Se", "2h", "1/3", "2/3", 0.1269]], "relaxed_in": "r²SCAN+rVV10", "starting_structure": "a calculated one from the Alexandria database"}, "values": {"highest_mode_slope_cm-1_per_GPa": 1.9, "highest_mode_gruneisen_parameter": 0.21, "least_gruneisen_parameter_of_modes_from_50_cm-1": 0.21, "modes": [{"frequency_cm-1": 23, "symmetry": "E′", "allowed_in": "Raman and infrared", "gruneisen_parameter": null, "slope_cm-1_per_GPa": null, "kinetic_energy_and_motion": "Se 55%, W 23%, Mo 22%"}, {"frequency_cm-1": 40, "symmetry": "A2″", "allowed_in": "infrared", "gruneisen_parameter": null, "slope_cm-1_per_GPa": null, "kinetic_energy_and_motion": "Se 55%, W 23%, Mo 22%"}, {"frequency_cm-1": 169, "symmetry": "E″", "allowed_in": "Raman", "gruneisen_parameter": 0.3, "slope_cm-1_per_GPa": 1.2, "kinetic_energy_and_motion": "Se 100%"}, {"frequency_cm-1": 175, "symmetry": "E″", "allowed_in": "Raman", "gruneisen_parameter": 0.27, "slope_cm-1_per_GPa": 1.2, "kinetic_energy_and_motion": "Se 100%; stretches W–Se"}, {"frequency_cm-1": 245, "symmetry": "A1′", "allowed_in": "Raman", "gruneisen_parameter": 0.25, "slope_cm-1_per_GPa": 1.6, "kinetic_energy_and_motion": "Se 100%; stretches Mo–Se"}, {"frequency_cm-1": 248, "symmetry": "E′", "allowed_in": "Raman and infrared", "gruneisen_parameter": 0.21, "slope_cm-1_per_GPa": 1.3, "kinetic_energy_and_motion": "Se 54%, W 46%; stretches W–Se"}, {"frequency_cm-1": 253, "symmetry": "A1′", "allowed_in": "Raman", "gruneisen_parameter": 0.36, "slope_cm-1_per_GPa": 2.3, "kinetic_energy_and_motion": "Se 100%; stretches W–Se"}, {"frequency_cm-1": 287, "symmetry": "E′", "allowed_in": "Raman and infrared", "gruneisen_parameter": 0.22, "slope_cm-1_per_GPa": 1.7, "kinetic_energy_and_motion": "Mo 62%, Se 38%; stretches Mo–Se"}, {"frequency_cm-1": 308, "symmetry": "A2″", "allowed_in": "infrared", "gruneisen_parameter": 0.23, "slope_cm-1_per_GPa": 1.8, "kinetic_energy_and_motion": "Se 54%, W 46%; stretches W–Se"}, {"frequency_cm-1": 354, "symmetry": "A2″", "allowed_in": "infrared", "gruneisen_parameter": 0.21, "slope_cm-1_per_GPa": 1.9, "kinetic_energy_and_motion": "Mo 62%, Se 38%; stretches Mo–Se"}], "bulk_modulus_GPa": 39, "percent_change_of_axes_for_1_percent_of_volume": {"a": 0.12, "c": 0.76}}, "ground_state": {"method": "r²SCAN+rVV10", "program": "dft", "energy_above_hull_meV_per_atom": 1, "magnetic_order": "none"}, "notes_on_the_results": {"notes": ["A separate calculation of its harmonic spectrum, by frozen waves, found no imaginary mode at its own wavevectors.", "The remaining notes are on the crystal's structure and ground state.", "At its size, the gap in r²SCAN+rVV10 is typically 20 to 40% too narrow, by our tests, and can be under half the real one."]}, "run_times": {"this_property": ["r²SCAN+rVV10 relaxation in a fixed cell, 5 runs (6 atoms, 363 k-points): from 11 s (1 step) to 23 s (3 steps) on 4 vCPUs (AMD EPYC), summing to 90 s.", "r²SCAN+rVV10 finite-difference Γ-point phonons with their ground state, 4 runs (6 atoms): from 47 s (300 k-points) to 2.1 min (900 k-points) on 16 vCPUs (AMD EPYC), summing to 5.8 min.", "Together these used 99 vCPU-minutes."]}}